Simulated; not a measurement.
{"formula": "ZnScTe", "space_group": "R-3m", "property": "plasma frequency and Fermi velocity", "method": {"name": "r²SCAN+rVV10", "program": "The DFT code and BoltzTraP2 26.3.1", "known_error": "In our tests on 28 metals, its plasma frequencies missed the measured ones by 13% in the median and were mostly too high, most of all in the magnets Fe and FeSn, at 1.7 and 2.6 times the measured."}, "notes": ["BoltzTraP2 interpolated the bands from 438 irreducible k-points. The sums over the Fermi surface are at 300 K, without spin–orbit coupling. The plasma frequency is Drude's, unscreened. All electrons are taken to have one mean free path λ, which isn't calculated. Correlations that make electrons heavier are left out."], "values": {"plasma_frequency_eV": 1.9, "rms_fermi_velocity_1e5_m_per_s": 3.59, "resistivity_times_mean_free_path_1e-16_ohm_m2": 57.0, "lowest_plasma_frequency_eV": 0.42, "highest_plasma_frequency_eV": 2.3, "resistivity_times_mean_free_path_along_best_axis_1e-16_ohm_m2": 39.4, "resistivity_times_mean_free_path_along_worst_axis_1e-16_ohm_m2": 532}, "structure": {"cell": {"a": 4.335, "c": 28.237}, "sites": [["Zn", "6c", 0, 0, 0.1721], ["Sc", "6c", 0, 0, 0.4425], ["Te", "6c", 0, 0, 0.2736]], "relaxed_in": "r²SCAN+rVV10", "starting_structure": "a calculated one from the Alexandria database"}, "ground_state": {"method": "r²SCAN+rVV10", "program": "dft", "energy_above_hull_meV_per_atom": 116, "magnetic_order": "none"}, "notes_on_the_results": {"notes": ["The plasma frequency is 2.30 eV in the ab plane and 0.42 along c, with a root mean square of 1.90. On their own k-mesh, these sums have 0.27 states per eV and atom at the Fermi level.", "The resistivity times λ is 39.4 × 10⁻¹⁶ Ω m² in the ab plane and 532 along c, with a harmonic mean of 57.0."]}, "run_times": {"this_property": ["r²SCAN+rVV10 single point with band energies (6 atoms, 392 k-points, bands at 66 k-points): 12 s on 4 vCPUs (Intel Xeon).", "r²SCAN+rVV10 single point with band energies, 4 runs (6 atoms, 392 k-points): from 7 s (bands at 144 k-points) to 15 s (bands at 320 k-points) on 16 vCPUs, summing to 41 s.", "BoltzTraP2, band interpolation and Boltzmann transport, 3 runs (6 atoms, 4 bands): from 3 s (66 irreducible k-points) to 5 s (438 irreducible k-points) on 4 vCPUs (Intel Xeon), summing to 11 s.", "Together these used 12 vCPU-minutes."]}}